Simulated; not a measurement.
{"formula": "Y3FeAl3Sn2", "space_group": "P-62m", "property": "altermagnetism and spin splitting", "method": {"name": "r²SCAN", "program": "dft", "known_error": "Its classing of a given order agreed with a second analysis for all 137 antiferromagnets in our tests, so it is as sure as the calculated order and structure."}, "notes": ["The values leave out spin–orbit coupling.", "The remaining notes are on the crystal's structure and ground state.", "r²SCAN puts the magnetic metals Cr, Fe and Co too low in energy beside many of their compounds, so one that has been made can seem unstable, most of all where that element is among its competing phases.", "r²SCAN can give a metal moments that are too large, or that the real one lacks, and can choose the wrong order."], "structure": {"cell": {"a": 7.255, "c": 4.29}, "sites": [["Y", "3f", 0.3904, 0, 0], ["Fe", "1a", 0, 0, 0], ["Al", "3g", 0.7838, 0, 0.5], ["Sn", "2d", "1/3", "2/3", 0.5]], "relaxed_in": "r²SCAN", "starting_structure": "a calculated one from the Alexandria database"}, "values": {"is_altermagnet": false, "largest_spin_moment_within_a_sphere_μB": 2.14}, "ground_state": {"method": "r²SCAN", "program": "dft", "energy_above_hull_meV_per_atom": 64, "magnetic_order": "antiferromagnetic"}, "notes_on_the_results": {"notes": ["In the calculated order, spins are opposed in all of the Fe–Fe pairs at 4.29 Å. The real crystal's pattern can be another.", "It isn't an altermagnet, since a translation takes one spin's atoms to the other's, which makes the two spins' bands the same at every k-point. None of the orders that were searched is one."]}}